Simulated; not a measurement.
{"formula": "Sr3CrSbO7", "space_group": "I4mm", "property": "altermagnetism and spin splitting", "method": {"name": "r²SCAN+U (U = 1 eV on Cr)", "program": "dft", "known_error": "Its classing of a given order agreed with a second analysis for all 137 antiferromagnets in our tests, so it is as sure as the calculated order and structure."}, "notes": ["In the calculated order, spins are opposed in all of the Cr–Cr pairs at 3.94 Å and in none at 5.57 Å. The real crystal's pattern can be another.", "The values leave out spin–orbit coupling.", "The remaining notes are on the crystal's structure and ground state.", "In our tests on oxides, the gap in r²SCAN with a U missed measured ones by 0.5 eV on average, and was about as often too wide as too narrow.", "r²SCAN+U can choose the wrong magnetic order, or give one to a crystal that really has none."], "values": {"is_altermagnet": false, "largest_spin_moment_within_a_sphere_μB": 2.36}, "structure": {"cell": {"a": 3.942, "c": 20.743}, "sites": [["Sr", "2a", 0, 0, 0], ["Sr", "2a", 0, 0, 0.1628], ["Sr", "2a", 0, 0, 0.3712], ["Cr", "2a", 0, 0, 0.5773], ["Sb", "2a", 0, 0, 0.7765], ["O", "2a", 0, 0, 0.483], ["O", "2a", 0, 0, 0.6845], ["O", "2a", 0, 0, 0.8719], ["O", "4b", 0, 0.5, 0.0828], ["O", "4b", 0, 0.5, 0.2808]], "relaxed_in": "r²SCAN+U (U = 1 eV on Cr)", "starting_structure": "a calculated one, made by putting other elements into a structure from the Materials Project or the Crystallography Open Database and relaxing it with the learned potential PET-OMat"}, "ground_state": {"method": "r²SCAN+U", "program": "dft", "energy_above_hull_meV_per_atom": 22, "magnetic_order": "antiferromagnetic"}, "notes_on_the_results": {"notes": ["It isn't an altermagnet, since a translation takes one spin's atoms to the other's, which makes the two spins' bands the same at every k-point. None of the orders that were searched is one."]}}